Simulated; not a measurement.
{"material": "amorphous B₇₅N₁₈H₇ at 2.469 g/cm³", "family": "covalent amorphous films", "design": {"base": "B", "second": "N", "second_percent": 18, "third": "H", "third_percent": 7, "fourth": null, "fourth_percent": 0, "packing": 90}, "nominal_atomic_percent": {"B": 75.0, "H": 7.0, "N": 18.0}, "method": "One cell of this glass, which learned potentials quenched from the melt and DFT then relaxed. One cell's values scatter about the glass's. Springs hindered gas molecules from forming while it was hot, and where there is Si they also hinder any O from bonding to C or H. The density is an input. So fast a quench leaves far more dangling bonds than a real film has, and the composition may really crystallise or unmix. VASP then calculated the cells in r²SCAN+rVV10 at one k-point, without spin. A cell counts as relaxed if no force is over 0.15 eV/Å. A learned potential proposes how the ions follow a strain or a field, and directions in which it slides are pinned. That can leave one cell's modulus a fifth too high. The moduli are Voigt's averages, an upper bound. Neighbours are counted within 0.4 Å of the sum of their covalent radii but not across four-membered rings, and their means are over the atoms other than hydrogen. The mean bond length averages each kind of bond's median, and leaves out bonds to hydrogen. The formation energy is from the elements' crystals and molecules, whose runs had their own cutoff and k-meshes, with no correction. The electrons' responses are plain r²SCAN's. The spectrum is of independent electrons on a finer mesh, with the empty bands raised by HSE06's shift. The index is at 633 nm, from ε∞ in a finite field, with that spectrum's dispersion. A defect's absorption can pull a cell's index below √ε∞.", "check_against_measurements": {"summary": "Against measurements on deposited films, at their measured densities, this method's mean error, and its root-mean-square error in a change, were: Young's modulus 15% high and 31% (9 cases, and 4 with no value); index 31% high and 76% (10 cases, and 7 with no value); dielectric constant κ 4% low and 23% (13 cases, and 1 with no value). Over amorphous materials of all sorts, they were 1% high and 2% for 50 bond lengths, and 1% high and 13% for 53 coordination numbers. The index did no better than predicting no change. No formation energy or thermal conductivity was compared.", "properties": {"Young's modulus": {"bar": "missed, with an error in a change of 31%, against a bar of 22% and 143% for predicting no change", "least_change_taken_as_resolved": "37%"}, "dielectric constant κ": {"bar": "missed, with an error in a change of 23%, against a bar of 15% and 40% for predicting no change", "least_change_taken_as_resolved": "27%"}, "mean bond length": {"bar": "missed, with an error in a change of 2.7% among films, against a bar of 2% and 22% for predicting no change", "least_change_taken_as_resolved": "4%"}, "mean coordination number": {"bar": "missed, with an error in a change of 13% (15% among films), against a bar of 10% and 69% for predicting no change", "least_change_taken_as_resolved": "17%"}}, "failed": {"refractive index": "an error in a change of 76%, against a bar of 3.5% and 18% for predicting no change"}}, "atoms_in_the_cell": {"B": 78, "H": 7, "N": 19}, "density_g_per_cm3": 2.469, "youngs_modulus_gpa": 369.711, "mean_coordination": 5.041, "mean_bond_length_angstrom": 1.704, "formation_energy_ev_per_atom": -0.219, "pressure_gpa": 3.335, "bulk_modulus_gpa": 205.53, "shear_modulus_gpa": 154.021, "hse06_gap_between_levels_at_gamma_ev": 0.706, "failures": ["It gave no response to a field. Its ε∞ was very uneven or far too large, as a level in the gap can make it, and is left out."], "structure_from_the_learned_potential": {"cubic_cell_side_angstrom": 9.089, "positions_angstrom": {"B": [[2.109, 2.537, 8.063], [7.606, 8.965, 8.754], [4.224, 8.958, 3.241], [6.824, 7.002, 1.55], [6.175, 9.067, 5.66], [0.568, 0.663, 6.46], [3.18, 3.385, 1.588], [4.236, 7.598, 4.21], [4.524, 8.254, 8.453], [4.228, 6.624, 8.526], [0.768, 3.957, 1.985], [2.642, 2.911, 5.487], [4.332, 6.031, 4.874], [4.352, 3.222, 5.902], [1.893, 6.777, 8.339], [3.913, 2.798, 8.518], [3.736, 0.834, 0.958], [3.656, 1.518, 5.938], [2.835, 5.607, 8.809], [1.807, 8.201, 1.165], [2.081, 5.451, 7.173], [0.144, 5.586, 4.952], [1.27, 1.655, 1.318], [2.558, 5.786, 1.45], [6.26, 8.587, 7.489], [0.117, 7.912, 6.468], [4.62, 3.966, 7.483], [5.606, 2.806, 1.43], [2.792, 5.395, 4.443], [1.059, 6.54, 6.203], [7.519, 0.1, 4.495], [5.52, 5.588, 7.763], [0.217, 8.548, 8.062], [7.454, 4.591, 1.713], [7.399, 6.09, 4.996], [0.106, 8.751, 4.919], [3.89, 4.545, 3.498], [7.983, 2.176, 1.842], [4.416, 7.538, 1.168], [6.708, 7.033, 6.6], [5.435, 3.694, 4.606], [3.72, 1.241, 4.075], [1.26, 5.085, 3.708], [7.258, 6.033, 7.981], [0.551, 4.846, 6.588], [4.98, 7.324, 7.131], [1.61, 6.612, 4.483], [8.636, 1.298, 5.122], [8.608, 8.897, 1.839], [8.033, 1.74, 6.68], [7.764, 7.758, 5.364], [2.865, 7.715, 3.223], [3.846, 2.933, 4.17], [0.099, 6.418, 1.978], [7.822, 7.64, 7.714], [8.971, 1.155, 8.135], [2.002, 1.694, 6.545], [6.274, 1.21, 6.904], [6.886, 1.474, 5.307], [7.926, 2.977, 5.313], [2.328, 3.853, 4.204], [8.212, 4.518, 5.802], [2.779, 6.386, 5.819], [5.137, 4.803, 6.063], [7.315, 1.534, 8.214], [5.92, 5.333, 4.664], [2.928, 4.125, 8.027], [3.395, 1.341, 7.664], [4.61, 9.034, 5.016], [5.095, 5.22, 1.646], [6.17, 0.395, 1.652], [1.805, 3.656, 6.77], [6.813, 5.272, 6.477], [4.873, 2.169, 7.118], [2.479, 0.293, 3.101], [8.217, 4.776, 7.577], [1.196, 8.163, 3.657], [3.966, 7.557, 5.824]], "H": [[0.375, 2.908, 9.024], [8.995, 2.352, 4.488], [6.783, 2.522, 3.539], [2.314, 1.125, 4.034], [7.14, 9.082, 3.389], [6.984, 2.501, 8.784], [8.082, 3.802, 8.216]], "N": [[5.469, 6.603, 1.686], [7.846, 6.01, 1.761], [1.152, 5.387, 2.1], [4.187, 2.438, 0.972], [8.981, 1.177, 1.872], [0.899, 2.033, 8.904], [2.299, 0.568, 1.587], [6.544, 1.779, 1.792], [1.822, 3.013, 1.753], [0.509, 7.854, 2.141], [6.062, 4.179, 1.526], [4.762, 9.03, 1.769], [6.61, 2.718, 4.516], [1.348, 7.933, 8.822], [3.758, 0.329, 8.651], [3.691, 4.769, 1.974], [2.921, 7.252, 1.751], [7.248, 8.492, 1.283], [8.436, 3.564, 1.884]]}}, "structure_relaxed_by_dft": {"cubic_cell_side_angstrom": 9.089, "positions_angstrom": {"B": [[2.083, 2.511, 8.076], [7.569, 8.998, 8.728], [4.258, 8.977, 3.225], [6.836, 6.991, 1.458], [6.183, 9.049, 5.649], [0.572, 0.662, 6.448], [3.191, 3.383, 1.568], [4.252, 7.537, 4.147], [4.566, 8.238, 8.434], [4.263, 6.589, 8.441], [0.773, 3.954, 2.012], [2.601, 2.977, 5.524], [4.274, 5.964, 4.874], [4.369, 3.232, 5.903], [1.775, 6.75, 8.391], [3.895, 2.787, 8.494], [3.717, 0.812, 0.928], [3.625, 1.571, 5.894], [2.834, 5.615, 8.787], [1.804, 8.21, 1.17], [2.103, 5.451, 7.185], [0.152, 5.605, 5.005], [1.261, 1.651, 1.351], [2.566, 5.791, 1.427], [6.186, 8.598, 7.515], [0.164, 7.914, 6.465], [4.617, 3.927, 7.483], [5.624, 2.807, 1.412], [2.753, 5.35, 4.472], [1.11, 6.55, 6.229], [7.528, 0.075, 4.493], [5.485, 5.466, 7.801], [0.206, 8.587, 8.055], [7.462, 4.598, 1.723], [7.375, 6.103, 5.021], [0.172, 8.792, 4.923], [3.894, 4.505, 3.525], [7.988, 2.178, 1.855], [4.434, 7.576, 1.144], [6.696, 7.09, 6.581], [5.44, 3.656, 4.602], [3.761, 1.195, 4.147], [1.257, 5.119, 3.72], [7.166, 6.076, 7.977], [0.527, 4.874, 6.648], [4.967, 7.342, 7.073], [1.6, 6.609, 4.501], [8.625, 1.291, 5.151], [8.605, 8.895, 1.875], [8.015, 1.828, 6.647], [7.822, 7.748, 5.361], [2.939, 7.717, 3.18], [3.819, 2.888, 4.207], [0.105, 6.424, 2.002], [7.826, 7.644, 7.708], [8.946, 1.164, 8.166], [1.979, 1.694, 6.544], [6.254, 1.194, 6.884], [6.885, 1.413, 5.286], [7.943, 3.016, 5.363], [2.294, 3.799, 4.194], [8.178, 4.577, 5.789], [2.809, 6.333, 5.833], [5.147, 4.775, 6.077], [7.317, 1.604, 8.167], [5.9, 5.297, 4.68], [2.877, 4.11, 8.019], [3.364, 1.321, 7.659], [4.697, 8.927, 4.921], [5.105, 5.222, 1.633], [6.182, 0.4, 1.615], [1.707, 3.663, 6.826], [6.807, 5.327, 6.518], [4.848, 2.115, 7.07], [2.509, 0.28, 3.114], [8.206, 4.826, 7.58], [1.24, 8.136, 3.677], [3.999, 7.514, 5.774]], "H": [[0.367, 2.904, 9.049], [8.949, 2.398, 4.517], [6.86, 2.568, 3.555], [2.334, 1.087, 4.059], [7.196, 9.01, 3.37], [6.939, 2.549, 8.758], [8.084, 3.902, 8.318]], "N": [[5.468, 6.609, 1.647], [7.858, 6.017, 1.762], [1.166, 5.389, 2.113], [4.197, 2.446, 0.951], [8.981, 1.177, 1.912], [0.889, 2.028, 8.934], [2.296, 0.569, 1.6], [6.552, 1.779, 1.796], [1.834, 3.007, 1.795], [0.509, 7.855, 2.189], [6.076, 4.181, 1.525], [4.772, 9.042, 1.741], [6.612, 2.684, 4.529], [1.285, 7.931, 8.865], [3.69, 0.294, 8.632], [3.702, 4.762, 1.984], [2.935, 7.259, 1.712], [7.262, 8.501, 1.229], [8.445, 3.569, 1.907]]}}, "run_times": ["melt and quenches on learned NEPs in LAMMPS, and an anneal on PET-MAD-S 1.6, 6 runs (104 to 108 atoms): 5,794 to 6,267 s each on 4 vCPUs (AMD EPYC).", "r²SCAN+rVV10 relaxation in VASP, 6 runs (104 to 108 atoms): 342 to 1,065 s each on 16 vCPUs (AMD EPYC, Intel Xeon).", "r²SCAN response to a field in VASP, 4 runs (104 to 108 atoms): 637 to 1,008 s each on 16 vCPUs (AMD EPYC, Intel Xeon).", "r²SCAN+rVV10 force constants in VASP, 4 runs (104 to 108 atoms): 433 to 744 s each on 16 vCPUs (AMD EPYC, Intel Xeon).", "r²SCAN+rVV10 elastic constants in VASP, 6 runs (104 to 108 atoms): 621 to 1,127 s each on 16 vCPUs (AMD EPYC).", "HSE06 levels in VASP, 4 runs (104 to 108 atoms): 39 to 69 s each on 16 vCPUs (AMD EPYC, Intel Xeon).", "r²SCAN optical spectrum in VASP, 4 runs (104 to 108 atoms): 127 to 228 s each on 16 vCPUs (Intel Xeon)."]}